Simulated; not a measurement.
{"material": "amorphous MgSiO₃ on Si", "family": "amorphous insulators on silicon, germanium and other cubic channels", "design": {"channel": "Si", "host": "Mg", "guest": "Si", "share": 0.5, "nitrogen": 0}, "what": "one periodic stack of amorphous MgSiO₃ and Si(001), with two interfaces", "formula": "Mg27O97Si115", "method": "A stack is periodic, with two abrupt interfaces on Si(001), and has no native oxide, interlayer, hydrogen or fixed charge. The insulator has just enough extra anions to take the electrons of the faces' cut bonds. The insulator was melted and quenched between the faces by the learned potential PET-MAD, with every mass set to 25 u, under restraints that keep the channel whole, its back bonds free of anions, the anions apart and the film unpolarised. Then r²SCAN relaxed it for up to about eight steps at one k-point, with the channel's inner planes held, and lined up the two sides by the potentials at their atoms. The insulator's edges are medians over 6 cells of the glass alone, which PET-MAD quenched and r²SCAN relaxed. They are from PBE0 with 1/ε∞ of exact exchange, in one snapshot of PET-MAD's zero-point and 300 K vibrations. The channel's edges are HSE06's at r²SCAN's lattice, with the valence edge raised as spin–orbit coupling raises r²SCAN's. The code is our DFT code, but for the channel's lattice and spin–orbit shift and the glass's ε∞, which are VASP's.", "check_against_measurements": {"summary": "This method failed its check, against internal photoemission from one group on 12 channels and photoemission from seven groups on silicon. Between channels, a change in the insulator's conduction edge over the channel's valence edge was 0.68 eV off (root mean square), where 0.5 was allowed and predicting no change gives 0.70. A change of insulator was 0.69 eV off for electrons, against 0.64, and 0.87 for holes, against 0.92. Without silica, both were about twice as far off as predicting no change. Against internal photoemission, the conduction edges of insulators other than silica lay 0.5 eV too low on silicon, on average, and 0.5 eV too high on germanium. Barriers for holes were 0.7 eV too high on average, and Al₂O₃'s and HfO₂'s on silicon 0.9 to 2.3 eV too high. Nine of the alloy channels weren't compared, SiGe among them. The channel's gap, which the barrier for electrons subtracts, is unchecked, as are the density, the permittivity and the bonds.", "properties": {}}, "caveats": ["The potential feels no long-range field, and it sets where the ions near the interface end up, and so the interface's dipole. Melting eight pairs again in r²SCAN moved their mean barriers by up to 0.7 eV, and the standard errors leave that out.", "A stack has a gap if r²SCAN gives it over 0.3 eV at its one k-point. The others are averaged in, and the mean is unsound if they are the majority.", "By our own rule, a cell is partly crystallised if its cations' strongest Bragg peak is over half a perfect crystal's. Glassy ones have 0.15 to 0.4 of it, and some lie between.", "The hybrid's gaps of these glasses can miss those of real films by about 2 eV either way. Silica's is 9.9 eV against a measured 8.9 (Afanas'ev and Stesmans, 2000)."], "against_photoemission": "This very pair wasn't compared. In the check's Si₀.₆Hf₀.₄O₂ on Si, the insulator's conduction edge over the channel's valence edge is 0.28 eV above one group's measured value, and the barrier for holes is 1.22 eV above one group's measured value. In the check's MgO on Si, the insulator's conduction edge over the channel's valence edge is 0.80 eV below one group's measured value, and the barrier for holes is 0.31 eV above what follows from that group's gap of the insulator. In the check's SiO₂ on Si, the insulator's conduction edge over the channel's valence edge is 0.11 eV below the median of 3 series of measurements (whose values span 0.2 eV), and the barrier for holes is 1.13 eV above the median of 5 series of measurements (whose values span 0.5 eV). This design may miss by another amount.", "this_stack": {"electron_barrier_ev": 2.511, "hole_barrier_ev": 4.232, "r2scan_gap_at_one_k_point_ev": 1.152}, "mean_of_all_stacks": {"electron_barrier_ev": 2.163, "hole_barrier_ev": 4.581, "percent_with_a_gap": 90.0}, "partly_crystallised": false, "strongest_bragg_peak_of_the_cations": 0.185, "mean_atom_of_the_channel_faces": {"bonds_to_insulator_anions": 2.0, "bonds_to_insulator_cations": 0.0, "bonds_along_the_face": 0.0, "share_with_under_four_bonds": 0.0}, "largest_force_left_ev_angstrom": 0.108, "quench_ps": 13.8, "structure_from_learned_potential": {"lattice_angstrom": [[10.88, 0.0, 0.0], [0.0, 10.88, 0.0], [0.0, 0.0, 32.478]], "sites_fractional": [["Si", 0.0118, 0.0219, 0.4173], ["Si", 0.2314, 0.2146, 0.4215], ["Si", 0.9925, 0.5237, 0.4274], ["Si", 0.2121, 0.7264, 0.4256], ["Si", 0.5206, 0.0123, 0.4153], ["Si", 0.7317, 0.2163, 0.4184], ["Si", 0.5152, 0.5216, 0.4187], ["Si", 0.7238, 0.7274, 0.4188], ["Si", 0.1157, 0.3733, 0.386], ["Si", 0.3748, 0.1228, 0.3764], ["Si", 0.1193, 0.8705, 0.3791], ["Si", 0.3645, 0.6271, 0.381], ["Si", 0.6207, 0.3687, 0.3797], ["Si", 0.8731, 0.1238, 0.3741], ["Si", 0.6211, 0.8668, 0.3752], ["Si", 0.869, 0.6225, 0.3775], ["Si", 0.0018, 0.2543, 0.3365], ["Si", 0.2484, 0.9939, 0.336], ["Si", 0.9957, 0.7483, 0.3357], ["Si", 0.2436, 0.4952, 0.339], ["Si", 0.4976, 0.2506, 0.3351], ["Si", 0.7483, 0.9947, 0.3343], ["Si", 0.4906, 0.745, 0.3354], ["Si", 0.7469, 0.4937, 0.3362], ["Si", 0.125, 0.125, 0.2931], ["Si", 0.375, 0.375, 0.2931], ["Si", 0.125, 0.625, 0.2931], ["Si", 0.375, 0.875, 0.2931], ["Si", 0.625, 0.125, 0.2931], ["Si", 0.875, 0.375, 0.2931], ["Si", 0.625, 0.625, 0.2931], ["Si", 0.875, 0.875, 0.2931], ["Si", 0.0, 0.0, 0.2512], ["Si", 0.25, 0.25, 0.2512], ["Si", 0.0, 0.5, 0.2512], ["Si", 0.25, 0.75, 0.2512], ["Si", 0.5, 0.0, 0.2512], ["Si", 0.75, 0.25, 0.2512], ["Si", 0.5, 0.5, 0.2512], ["Si", 0.75, 0.75, 0.2512], ["Si", 0.125, 0.375, 0.2094], ["Si", 0.375, 0.125, 0.2094], ["Si", 0.125, 0.875, 0.2094], ["Si", 0.375, 0.625, 0.2094], ["Si", 0.625, 0.375, 0.2094], ["Si", 0.875, 0.125, 0.2094], ["Si", 0.625, 0.875, 0.2094], ["Si", 0.875, 0.625, 0.2094], ["Si", 0.0, 0.25, 0.1675], ["Si", 0.25, 0.0, 0.1675], ["Si", 0.0, 0.75, 0.1675], ["Si", 0.25, 0.5, 0.1675], ["Si", 0.5, 0.25, 0.1675], ["Si", 0.75, 0.0, 0.1675], ["Si", 0.5, 0.75, 0.1675], ["Si", 0.75, 0.5, 0.1675], ["Si", 0.125, 0.125, 0.1256], ["Si", 0.375, 0.375, 0.1256], ["Si", 0.125, 0.625, 0.1256], ["Si", 0.375, 0.875, 0.1256], ["Si", 0.625, 0.125, 0.1256], ["Si", 0.875, 0.375, 0.1256], ["Si", 0.625, 0.625, 0.1256], ["Si", 0.875, 0.875, 0.1256], ["Si", 0.0012, 0.0049, 0.0824], ["Si", 0.2472, 0.2503, 0.0841], ["Si", 0.9981, 0.5035, 0.0823], ["Si", 0.2471, 0.751, 0.0853], ["Si", 0.5014, 0.0007, 0.085], ["Si", 0.7501, 0.25, 0.0831], ["Si", 0.5013, 0.5035, 0.0833], ["Si", 0.7519, 0.7445, 0.0825], ["Si", 0.1242, 0.3765, 0.0418], ["Si", 0.3808, 0.1299, 0.0444], ["Si", 0.1342, 0.8803, 0.0424], ["Si", 0.3724, 0.6332, 0.0434], ["Si", 0.6267, 0.3762, 0.0414], ["Si", 0.8768, 0.1319, 0.0389], ["Si", 0.6178, 0.8691, 0.0438], ["Si", 0.8768, 0.6244, 0.0363], ["Si", 0.9812, 0.2823, 0.9969], ["Si", 0.2782, 0.9926, 0.0024], ["Si", 0.9908, 0.7814, 0.0004], ["Si", 0.2761, 0.4805, 0.0044], ["Si", 0.4839, 0.2679, 0.0006], ["Si", 0.7658, 0.9732, 0.0066], ["Si", 0.4706, 0.7749, 0.9991], ["Si", 0.7609, 0.4778, 0.996], ["Si", 0.7249, 0.6868, 0.8727], ["Mg", 0.4614, 0.2738, 0.9012], ["O", 0.2243, 0.2297, 0.5414], ["O", 0.8493, 0.2896, 0.6371], ["O", 0.8723, 0.3799, 0.9843], ["O", 0.4649, 0.8477, 0.8368], ["O", 0.737, 0.2087, 0.7047], ["Mg", 0.1567, 0.1291, 0.8086], ["Si", 0.6914, 0.9342, 0.6433], ["O", 0.1065, 0.6211, 0.4354], ["O", 0.3394, 0.8387, 0.6858], ["O", 0.0623, 0.5075, 0.7311], ["Si", 0.0381, 0.7314, 0.6556], ["O", 0.9293, 0.3144, 0.8801], ["O", 0.7944, 0.2508, 0.4606], ["Mg", 0.2115, 0.5302, 0.7008], ["Mg", 0.6231, 0.9323, 0.8346], ["O", 0.8931, 0.9444, 0.7458], ["O", 0.9698, 0.1311, 0.8052], ["Si", 0.4369, 0.3803, 0.6839], ["Si", 0.8995, 0.3584, 0.5945], ["Mg", 0.7083, 0.5061, 0.5696], ["O", 0.3929, 0.4402, 0.9098], ["O", 0.3995, 0.0815, 0.5244], ["O", 0.0347, 0.3062, 0.5847], ["Mg", 0.0896, 0.8887, 0.4913], ["Mg", 0.2828, 0.5865, 0.6058], ["O", 0.4445, 0.7213, 0.6229], ["O", 0.1611, 0.9406, 0.9022], ["O", 0.5118, 0.6986, 0.9606], ["O", 0.9527, 0.4206, 0.7932], ["Mg", 0.8647, 0.6719, 0.5016], ["Mg", 0.2258, 0.9361, 0.7236], ["Mg", 0.7701, 0.9714, 0.4722], ["O", 0.5064, 0.4576, 0.8082], ["O", 0.3046, 0.2347, 0.4647], ["O", 0.1617, 0.6493, 0.658], ["O", 0.3317, 0.0492, 0.8173], ["Si", 0.5313, 0.6213, 0.6508], ["O", 0.5203, 0.4258, 0.7263], ["Mg", 0.5339, 0.0389, 0.9329], ["O", 0.6258, 0.3626, 0.8777], ["Si", 0.0972, 0.7897, 0.563], ["O", 0.8254, 0.5771, 0.8708], ["O", 0.5505, 0.9215, 0.6603], ["Mg", 0.7827, 0.4238, 0.9016], ["Si", 0.3458, 0.8923, 0.8116], ["O", 0.1447, 0.9269, 0.5489], ["O", 0.4598, 0.9624, 0.4579], ["O", 0.7024, 0.3139, 0.8007], ["O", 0.0057, 0.7587, 0.5246], ["O", 0.1262, 0.5863, 0.8233], ["O", 0.2148, 0.7012, 0.566], ["Si", 0.7698, 0.9297, 0.9149], ["Mg", 0.7932, 0.3826, 0.4977], ["O", 0.0469, 0.7469, 0.8759], ["O", 0.4594, 0.8427, 0.5313], ["Si", 0.9259, 0.5073, 0.7511], ["Si", 0.345, 0.2221, 0.5123], ["O", 0.3733, 0.0927, 0.9054], ["O", 0.5054, 0.6536, 0.7691], ["O", 0.4459, 0.3227, 0.5232], ["Mg", 0.8117, 0.5155, 0.663], ["O", 0.2449, 0.4178, 0.6002], ["O", 0.1476, 0.1736, 0.8873], ["O", 0.527, 0.2101, 0.9565], ["O", 0.9539, 0.9724, 0.4608], ["O", 0.7763, 0.7872, 0.4612], ["O", 0.7114, 0.8457, 0.6045], ["O", 0.2615, 0.6303, 0.8871], ["O", 0.2381, 0.7876, 0.4707], ["Si", 0.0385, 0.857, 0.9099], ["O", 0.8804, 0.5031, 0.6065], ["O", 0.2648, 0.1099, 0.7076], ["Si", 0.5872, 0.3465, 0.83], ["Mg", 0.9495, 0.575, 0.8291], ["Mg", 0.8283, 0.7931, 0.7833], ["O", 0.7873, 0.8877, 0.6793], ["Si", 0.456, 0.13, 0.8004], ["O", 0.591, 0.6263, 0.8781], ["O", 0.8761, 0.8769, 0.9979], ["O", 0.3102, 0.5204, 0.7569], ["O", 0.3546, 0.8748, 0.7631], ["Mg", 0.3537, 0.1308, 0.6525], ["O", 0.6406, 0.9727, 0.514], ["O", 0.6671, 0.9992, 0.8873], ["O", 0.4182, 0.2083, 0.7597], ["O", 0.391, 0.9025, 0.9832], ["O", 0.6454, 0.0908, 0.4313], ["O", 0.126, 0.1112, 0.4326], ["O", 0.0183, 0.7826, 0.6067], ["Mg", 0.4633, 0.7802, 0.7273], ["Si", 0.2293, 0.0692, 0.9145], ["O", 0.1473, 0.4107, 0.8976], ["O", 0.1937, 0.2696, 0.7729], ["O", 0.2262, 0.5358, 0.9608], ["Si", 0.4901, 0.4625, 0.5099], ["O", 0.0437, 0.7812, 0.9533], ["O", 0.417, 0.5143, 0.6599], ["O", 0.1182, 0.9834, 0.7725], ["Mg", 0.5361, 0.5542, 0.9283], ["O", 0.9191, 0.8968, 0.8196], ["Mg", 0.6386, 0.8101, 0.5505], ["O", 0.3589, 0.9683, 0.6172], ["O", 0.7047, 0.764, 0.8288], ["O", 0.3806, 0.3766, 0.9925], ["Mg", 0.6916, 0.3378, 0.7384], ["O", 0.7576, 0.672, 0.5494], ["O", 0.7111, 0.9875, 0.9588], ["O", 0.9291, 0.0834, 0.6772], ["O", 0.8914, 0.6357, 0.7743], ["O", 0.5734, 0.0481, 0.7949], ["O", 0.699, 0.4975, 0.9511], ["O", 0.2345, 0.8113, 0.8309], ["O", 0.4787, 0.2613, 0.6614], ["O", 0.0401, 0.8612, 0.6854], ["O", 0.9182, 0.9496, 0.9106], ["Mg", 0.8783, 0.2759, 0.8188], ["Si", 0.4925, 0.9678, 0.5071], ["Si", 0.1719, 0.6948, 0.8528], ["Si", 0.8063, 0.1698, 0.6643], ["O", 0.5698, 0.6858, 0.6919], ["Si", 0.4186, 0.8616, 0.6447], ["Si", 0.0592, 0.2901, 0.9036], ["O", 0.2135, 0.0705, 0.9649], ["O", 0.4523, 0.4719, 0.4606], ["O", 0.4808, 0.236, 0.8368], ["O", 0.2971, 0.3502, 0.7033], ["Si", 0.1834, 0.2922, 0.5879], ["Mg", 0.8372, 0.7063, 0.6034], ["O", 0.9107, 0.5121, 0.4698], ["Mg", 0.5263, 0.6824, 0.8266], ["Si", 0.9148, 0.9464, 0.6955], ["O", 0.6369, 0.465, 0.5146], ["O", 0.8159, 0.4614, 0.7215], ["Si", 0.9756, 0.9905, 0.7873], ["O", 0.7244, 0.0776, 0.6349], ["O", 0.756, 0.7819, 0.9101], ["O", 0.8094, 0.3476, 0.5557], ["Si", 0.4563, 0.5154, 0.7637], ["O", 0.4199, 0.5668, 0.5353], ["O", 0.6454, 0.5551, 0.6276], ["O", 0.9065, 0.67, 0.663], ["Mg", 0.2592, 0.0411, 0.5737], ["Si", 0.2856, 0.2298, 0.7357], ["O", 0.0387, 0.2536, 0.9516], ["Mg", 0.154, 0.4516, 0.7821], ["O", 0.2237, 0.1735, 0.6147], ["Si", 0.2584, 0.502, 0.913], ["Mg", 0.3352, 0.7168, 0.5207], ["O", 0.621, 0.623, 0.4314]]}, "structure_after_r2scan": {"lattice_angstrom": [[10.88, 0.0, 0.0], [0.0, 10.88, 0.0], [0.0, 0.0, 32.478]], "sites_fractional": [["Si", 0.0162, 0.0261, 0.4163], ["Si", 0.2358, 0.2187, 0.4198], ["Si", 0.9985, 0.5279, 0.4248], ["Si", 0.2171, 0.7301, 0.4236], ["Si", 0.5226, 0.0179, 0.4139], ["Si", 0.7363, 0.2202, 0.4167], ["Si", 0.5195, 0.5268, 0.4168], ["Si", 0.7274, 0.7328, 0.4174], ["Si", 0.1188, 0.3761, 0.3855], ["Si", 0.3767, 0.1263, 0.375], ["Si", 0.1218, 0.8737, 0.3784], ["Si", 0.3672, 0.6296, 0.3797], ["Si", 0.6237, 0.3725, 0.3792], ["Si", 0.876, 0.1262, 0.373], ["Si", 0.6224, 0.871, 0.3746], ["Si", 0.8715, 0.6261, 0.3765], ["Si", 0.0048, 0.2562, 0.3358], ["Si", 0.25, 0.996, 0.3353], ["Si", 0.9982, 0.7506, 0.335], ["Si", 0.2454, 0.4968, 0.3382], ["Si", 0.5008, 0.2533, 0.3345], ["Si", 0.7501, 0.9967, 0.3338], ["Si", 0.4934, 0.7472, 0.3347], ["Si", 0.7491, 0.4962, 0.3356], ["Si", 0.125, 0.125, 0.2931], ["Si", 0.375, 0.375, 0.2931], ["Si", 0.125, 0.625, 0.2931], ["Si", 0.375, 0.875, 0.2931], ["Si", 0.625, 0.125, 0.2931], ["Si", 0.875, 0.375, 0.2931], ["Si", 0.625, 0.625, 0.2931], ["Si", 0.875, 0.875, 0.2931], ["Si", 0.0, 0.0, 0.2512], ["Si", 0.25, 0.25, 0.2512], ["Si", 0.0, 0.5, 0.2512], ["Si", 0.25, 0.75, 0.2512], ["Si", 0.5, 0.0, 0.2512], ["Si", 0.75, 0.25, 0.2512], ["Si", 0.5, 0.5, 0.2512], ["Si", 0.75, 0.75, 0.2512], ["Si", 0.125, 0.375, 0.2094], ["Si", 0.375, 0.125, 0.2094], ["Si", 0.125, 0.875, 0.2094], ["Si", 0.375, 0.625, 0.2094], ["Si", 0.625, 0.375, 0.2094], ["Si", 0.875, 0.125, 0.2094], ["Si", 0.625, 0.875, 0.2094], ["Si", 0.875, 0.625, 0.2094], ["Si", 0.0, 0.25, 0.1675], ["Si", 0.25, 0.0, 0.1675], ["Si", 0.0, 0.75, 0.1675], ["Si", 0.25, 0.5, 0.1675], ["Si", 0.5, 0.25, 0.1675], ["Si", 0.75, 0.0, 0.1675], ["Si", 0.5, 0.75, 0.1675], ["Si", 0.75, 0.5, 0.1675], ["Si", 0.125, 0.125, 0.1256], ["Si", 0.375, 0.375, 0.1256], ["Si", 0.125, 0.625, 0.1256], ["Si", 0.375, 0.875, 0.1256], ["Si", 0.625, 0.125, 0.1256], ["Si", 0.875, 0.375, 0.1256], ["Si", 0.625, 0.625, 0.1256], ["Si", 0.875, 0.875, 0.1256], ["Si", 0.0023, 0.0039, 0.0821], ["Si", 0.2479, 0.2499, 0.084], ["Si", 0.9985, 0.5024, 0.0821], ["Si", 0.2483, 0.7497, 0.0849], ["Si", 0.5019, 0.9995, 0.085], ["Si", 0.7512, 0.2495, 0.0828], ["Si", 0.5016, 0.5029, 0.0829], ["Si", 0.7528, 0.744, 0.0824], ["Si", 0.1251, 0.3756, 0.0412], ["Si", 0.3812, 0.1289, 0.0443], ["Si", 0.1357, 0.8787, 0.0416], ["Si", 0.3727, 0.6319, 0.0423], ["Si", 0.627, 0.3749, 0.0409], ["Si", 0.8777, 0.131, 0.0381], ["Si", 0.6189, 0.8683, 0.0436], ["Si", 0.8768, 0.6231, 0.0358], ["Si", 0.982, 0.2817, 0.9965], ["Si", 0.2809, 0.9918, 0.002], ["Si", 0.9913, 0.7797, 0.0001], ["Si", 0.2773, 0.478, 0.0032], ["Si", 0.4847, 0.2653, 0.0001], ["Si", 0.7674, 0.9712, 0.006], ["Si", 0.4733, 0.7745, 0.9985], ["Si", 0.7619, 0.4757, 0.9955], ["Si", 0.7276, 0.6826, 0.8716], ["Mg", 0.4669, 0.2679, 0.9001], ["O", 0.2322, 0.2506, 0.5377], ["O", 0.8603, 0.2949, 0.6349], ["O", 0.8731, 0.3783, 0.9828], ["O", 0.4657, 0.8418, 0.835], ["O", 0.7476, 0.2076, 0.7016], ["Mg", 0.1616, 0.1279, 0.8047], ["Si", 0.7051, 0.9394, 0.6388], ["O", 0.1109, 0.6261, 0.4337], ["O", 0.3544, 0.8436, 0.684], ["O", 0.0689, 0.5061, 0.729], ["Si", 0.0476, 0.7343, 0.6535], ["O", 0.9334, 0.3116, 0.8787], ["O", 0.8031, 0.2491, 0.4589], ["Mg", 0.2173, 0.5272, 0.6984], ["Mg", 0.6231, 0.9277, 0.8337], ["O", 0.899, 0.9461, 0.7425], ["O", 0.9756, 0.1281, 0.8027], ["Si", 0.4465, 0.3819, 0.6815], ["Si", 0.9098, 0.3639, 0.5923], ["Mg", 0.7158, 0.5082, 0.5665], ["O", 0.3967, 0.4361, 0.908], ["O", 0.4052, 0.09, 0.5233], ["O", 0.0459, 0.3138, 0.5832], ["Mg", 0.0981, 0.892, 0.4892], ["Mg", 0.2899, 0.5946, 0.6057], ["O", 0.4551, 0.7246, 0.621], ["O", 0.1612, 0.9365, 0.9019], ["O", 0.5125, 0.7009, 0.9589], ["O", 0.958, 0.4168, 0.7908], ["Mg", 0.8726, 0.6755, 0.4991], ["Mg", 0.2345, 0.9364, 0.7208], ["Mg", 0.7772, 0.9794, 0.4706], ["O", 0.5101, 0.45, 0.8065], ["O", 0.314, 0.2388, 0.4623], ["O", 0.1715, 0.6522, 0.6564], ["O", 0.3352, 0.0449, 0.8143], ["Si", 0.5413, 0.625, 0.649], ["O", 0.5285, 0.4239, 0.7244], ["Mg", 0.5285, 0.029, 0.9345], ["O", 0.6315, 0.355, 0.8757], ["Si", 0.1066, 0.7928, 0.5608], ["O", 0.8281, 0.5728, 0.8691], ["O", 0.5646, 0.9269, 0.6554], ["Mg", 0.7852, 0.4201, 0.9008], ["Si", 0.3465, 0.8874, 0.81], ["O", 0.1536, 0.9302, 0.5468], ["O", 0.463, 0.9696, 0.457], ["O", 0.7074, 0.3089, 0.7981], ["O", 0.0142, 0.7614, 0.5228], ["O", 0.1291, 0.5854, 0.8212], ["O", 0.2245, 0.7046, 0.5639], ["Si", 0.769, 0.9247, 0.9143], ["Mg", 0.8053, 0.3839, 0.4951], ["O", 0.0484, 0.7426, 0.8752], ["O", 0.4649, 0.851, 0.5302], ["Si", 0.9324, 0.5049, 0.7489], ["Si", 0.3534, 0.2313, 0.5102], ["O", 0.3744, 0.0863, 0.9038], ["O", 0.5146, 0.6482, 0.7678], ["O", 0.4578, 0.3286, 0.5208], ["Mg", 0.8197, 0.5189, 0.6607], ["O", 0.2548, 0.4252, 0.6003], ["O", 0.149, 0.1697, 0.887], ["O", 0.5266, 0.205, 0.956], ["O", 0.96, 0.9764, 0.4601], ["O", 0.7814, 0.7922, 0.4598], ["O", 0.7249, 0.8504, 0.6001], ["O", 0.2641, 0.6261, 0.8852], ["O", 0.2465, 0.7895, 0.4688], ["Si", 0.0389, 0.8526, 0.9095], ["O", 0.8893, 0.5086, 0.6039], ["O", 0.273, 0.1109, 0.7043], ["Si", 0.5927, 0.3396, 0.828], ["Mg", 0.9524, 0.5699, 0.8273], ["Mg", 0.8321, 0.7894, 0.7815], ["O", 0.8001, 0.892, 0.6746], ["Si", 0.4609, 0.1236, 0.7978], ["O", 0.5941, 0.6211, 0.8769], ["O", 0.8775, 0.8757, 0.996], ["O", 0.3178, 0.5181, 0.7546], ["O", 0.3542, 0.8652, 0.7617], ["Mg", 0.3628, 0.1345, 0.6495], ["O", 0.6468, 0.98, 0.5121], ["O", 0.6666, 0.9932, 0.8864], ["O", 0.4246, 0.205, 0.7575], ["O", 0.3964, 0.9051, 0.9817], ["O", 0.6469, 0.0975, 0.4293], ["O", 0.1307, 0.1155, 0.4315], ["O", 0.0286, 0.7852, 0.6046], ["Mg", 0.4676, 0.7746, 0.7267], ["Si", 0.2304, 0.0649, 0.9137], ["O", 0.151, 0.4069, 0.8956], ["O", 0.1999, 0.2691, 0.7695], ["O", 0.2292, 0.532, 0.959], ["Si", 0.5022, 0.4679, 0.5073], ["O", 0.0445, 0.7765, 0.9528], ["O", 0.4286, 0.5172, 0.6583], ["O", 0.1241, 0.9832, 0.7688], ["Mg", 0.5375, 0.5536, 0.9279], ["O", 0.9288, 0.8916, 0.8162], ["Mg", 0.6457, 0.8122, 0.5475], ["O", 0.3678, 0.9703, 0.6153], ["O", 0.7087, 0.7608, 0.8278], ["O", 0.3821, 0.3743, 0.991], ["Mg", 0.7, 0.3344, 0.736], ["O", 0.7651, 0.6737, 0.5466], ["O", 0.7103, 0.9824, 0.9582], ["O", 0.9418, 0.087, 0.6741], ["O", 0.8964, 0.6323, 0.7724], ["O", 0.5759, 0.0385, 0.7917], ["O", 0.6997, 0.4952, 0.9503], ["O", 0.2336, 0.8109, 0.8301], ["O", 0.4889, 0.2641, 0.6583], ["O", 0.0503, 0.8638, 0.6829], ["O", 0.9177, 0.9441, 0.9094], ["Mg", 0.8838, 0.2724, 0.8172], ["Si", 0.4987, 0.9757, 0.5059], ["Si", 0.173, 0.6925, 0.8518], ["Si", 0.8187, 0.1728, 0.6612], ["O", 0.5792, 0.6895, 0.6902], ["Si", 0.4318, 0.8658, 0.6426], ["Si", 0.0624, 0.2871, 0.9028], ["O", 0.2162, 0.0684, 0.964], ["O", 0.4567, 0.4782, 0.4589], ["O", 0.4876, 0.2278, 0.8345], ["O", 0.3065, 0.3499, 0.7004], ["Si", 0.1948, 0.3009, 0.5855], ["Mg", 0.8471, 0.7074, 0.6003], ["O", 0.9177, 0.515, 0.4675], ["Mg", 0.5275, 0.6769, 0.8259], ["Si", 0.9252, 0.95, 0.6926], ["O", 0.6493, 0.467, 0.5104], ["O", 0.8231, 0.4601, 0.7187], ["Si", 0.9819, 0.9879, 0.7842], ["O", 0.7398, 0.0823, 0.6303], ["O", 0.7565, 0.7765, 0.9095], ["O", 0.8209, 0.3509, 0.5533], ["Si", 0.4638, 0.5107, 0.7621], ["O", 0.438, 0.5743, 0.5334], ["O", 0.6553, 0.5598, 0.6255], ["O", 0.9165, 0.6722, 0.6609], ["Mg", 0.2711, 0.041, 0.5715], ["Si", 0.2937, 0.2295, 0.7329], ["O", 0.0416, 0.2541, 0.9511], ["Mg", 0.1604, 0.451, 0.78], ["O", 0.2377, 0.1787, 0.61], ["Si", 0.2619, 0.4976, 0.9113], ["Mg", 0.3461, 0.7204, 0.5188], ["O", 0.624, 0.6289, 0.4298]]}, "definitions": "The barrier for holes is the channel's valence edge less the insulator's, and that for electrons is the insulator's conduction edge less the channel's. By our own rule, the glass's valence edge passes over one filled level for every 20 anions, which in oxides usually puts it 0.2 to 0.7 eV under the highest, and with nitrogen can put it further. Its conduction edge passes over up to as many empty levels that are spread over fewer than ten atoms.", "run_times": ["r²SCAN and HSE06 on the channel's crystal in our DFT code (8 atoms): 26 s on 16 vCPUs (Intel Xeon).", "melt, quench and vibrations of the glass with PET-MAD, 6 runs (120 atoms): 3,242 to 4,259 s each on 4 vCPUs (AMD EPYC).", "r²SCAN relaxation of the glass in our DFT code, 6 runs (120 atoms): 161 to 710 s each on 16 vCPUs (Intel Xeon).", "levels of the glass in our DFT code, once with HSE06 and twice with dielectric-dependent PBE0, 6 runs (120 atoms): 285 to 844 s each on 16 vCPUs (AMD EPYC, Intel Xeon).", "melt and quench of the insulator on the channel with PET-MAD, 10 runs (239 atoms): 535 to 1,607 s each on 16 vCPUs (AMD EPYC, Intel Xeon).", "r²SCAN relaxation of the stack in our DFT code, 10 runs (239 atoms): 102 to 289 s each on 16 vCPUs (AMD EPYC, Intel Xeon)."]}